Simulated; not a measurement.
{"formula": "C11H8BrHgI2N3O", "space_group": "C2/m", "property": "relaxed structure and formation energy", "method": {"name": "r²SCAN+rVV10", "program": "dft", "known_error": "On molecular and organic crystals with hydrogen in our tests, none with a Hubbard U, it put 14 formation energies 0.1 eV per atom below their measured enthalpies, and made volumes 5% too small, on average. Its competing phases and elements may have used any of our builds. Put on one zero, their energies agreed within 0.13 meV per atom in nine of ten, but about one magnetic run in fifty ended in another state."}, "notes": ["The values with spin–orbit coupling rest on a further run, with no atom moved. All the others leave it out.", "The hull is built from a list of measured and predicted phases of these elements, in the same method. Most of those were relaxed by a learned potential and then loosely by DFT, which in a few left the potential's cell as it was.", "The formation energy leaves out zero-point energy, which matters with so much hydrogen, and in our tests those of compounds rich in N–H bonds lay 0.06 to 0.19 eV per atom below their measured enthalpies.", "The cohesive energy is relative to free atoms, and not to free molecules.", "An organic compound can lie far above the hull and still keep, since its bonds change only over high barriers.", "The groups are judged by their atoms' distances, and leave out bonds to metals.", "A label such as C1 counts that element's sites, in the structure's order.", "Our list of phases has no other structure of this formula, so none was compared.", "In a crystal of molecules, the gap in r²SCAN+rVV10 was typically 35 to 45% narrower than by G₀W₀ in our tests."], "structure": {"cell": {"a": 13.508, "b": 6.651, "c": 17.488, "beta": 102.15}, "sites": [["Hg", "4i", 0.158, 0, 0.4497], ["C", "4i", 0.1389, 0, 0.8618], ["C", "4i", 0.148, 0, 0.9424], ["C", "4i", 0.1977, 0, 0.2642], ["C", "4i", 0.1976, 0, 0.1207], ["C", "4i", 0.2234, 0, 0.8279], ["C", "4i", 0.245, 0, 0.9905], ["C", "4i", 0.2521, 0, 0.205], ["C", "4i", 0.3186, 0, 0.8771], ["C", "4i", 0.3308, 0, 0.9575], ["C", "4i", 0.3468, 0, 0.3552], ["C", "4i", 0.4003, 0, 0.2953], ["O", "4i", 0.1052, 0, 0.102], ["N", "4i", 0.2463, 0, 0.3392], ["N", "4i", 0.2636, 0, 0.0718], ["N", "4i", 0.3534, 0, 0.221], ["H", "4i", 0.0636, 0, 0.8248], ["H", "4i", 0.0814, 0, 0.9673], ["H", "4i", 0.1156, 0, 0.2512], ["H", "4i", 0.2156, 0, 0.7649], ["H", "4i", 0.3374, 0, 0.1002], ["H", "4i", 0.3855, 0, 0.4163], ["H", "4i", 0.4056, 0, 0.9951], ["H", "4i", 0.4824, 0, 0.3085], ["I", "4i", 0.0331, 0, 0.6273], ["I", "4i", 0.3165, 0, 0.5723], ["Br", "4i", 0.4368, 0, 0.8343]], "relaxed_in": "r²SCAN+rVV10", "before_relaxation": {"source": "a measured one from the Crystallography Open Database", "space_group": "C2/m", "cell": {"a": 13.609, "b": 6.907, "c": 17.596, "beta": 102.49}, "sites": [["Hg", "4i", 0.1609, 0, 0.4481], ["C", "4i", 0.1351, 0, 0.8642], ["C", "4i", 0.1483, 0, 0.9443], ["C", "4i", 0.2026, 0, 0.2626], ["C", "4i", 0.2036, 0, 0.1222], ["C", "4i", 0.2181, 0, 0.8292], ["C", "4i", 0.2444, 0, 0.9909], ["C", "4i", 0.2583, 0, 0.2065], ["C", "4i", 0.3131, 0, 0.8761], ["C", "4i", 0.33, 0, 0.9571], ["C", "4i", 0.3473, 0, 0.3543], ["C", "4i", 0.4041, 0, 0.2948], ["O", "4i", 0.1101, 0, 0.1032], ["N", "4i", 0.2492, 0, 0.3391], ["N", "4i", 0.2651, 0, 0.0725], ["N", "4i", 0.3566, 0, 0.2212], ["H", "4i", 0.0703, 0, 0.8333], ["H", "4i", 0.0926, 0, 0.967], ["H", "4i", 0.1327, 0, 0.2484], ["H", "4i", 0.2092, 0, 0.7753], ["H", "4i", 0.3281, 0, 0.0943], ["H", "4i", 0.3818, 0, 0.4061], ["H", "4i", 0.3949, 0, 0.9878], ["H", "4i", 0.4741, 0, 0.308], ["I", "4i", 0.0256, 0, 0.627], ["I", "4i", 0.3121, 0, 0.5705], ["Br", "4i", 0.4292, 0, 0.8323]]}}, "values": {"formation_energy_eV_per_atom": -0.084, "energy_above_hull_meV_per_atom": 264, "cohesive_energy_eV_per_atom": 4.75, "band_gap_eV": 2.15, "gap_is_direct": false, "least_direct_gap_eV": 2.16, "density_g_per_cm3": 3.17, "volume_Å3_per_atom": 14.22, "magnetic_order": "none", "formation_energy_with_spin_orbit_eV_per_atom": -0.083, "band_gap_with_spin_orbit_eV": 2.17, "least_direct_gap_with_spin_orbit_eV": 2.17, "covalent_groups_of_non_metals_per_formula_unit": {"C11H8BrN3O": 1}, "dimensions_of_bonding": 0, "is_polar": false, "nearest_neighbours_Å": {"N–H": 1.02, "C–H": 1.08, "C–O": 1.22, "C–N": 1.32, "C–C": 1.38, "C–Br": 1.9, "Hg–N": 2.48, "Hg–I": 2.65}, "neighbours": {"Hg": "1 N at 2.48 Å and 4 I (1 at 2.65, 1 at 2.69 and 2 at 3.37 Å) [1 more I at 3.83 Å]", "C1, C2, C5 and C9": "1 H at 1.08 Å and 2 C at 1.38 to 1.40 Å (C–C–C 118 to 122°)", "C3, C10 and C11": "1 H at 1.08 to 1.09 Å, 1 N at 1.32 to 1.34 Å and 1 C at 1.39 Å (N–C–C 120 to 122°)", "C4": "1 O at 1.22 Å, 1 N at 1.36 Å and 1 C at 1.50 Å", "C6 and C7": "1 N at 1.34 to 1.39 Å and 2 C at 1.39 to 1.50 Å", "C8": "2 C at 1.38 and 1.39 Å (122° apart) and 1 Br at 1.90 Å", "O": "1 C at 1.22 Å", "N1": "2 C at 1.33 and 1.34 Å (118° apart) and 1 Hg at 2.48 Å", "N2": "1 H at 1.02 Å and 2 C at 1.36 and 1.39 Å (C–N–C 130°)", "N3": "2 C at 1.32 and 1.34 Å (118° apart)", "H1, H2, H3, H4, H6, H7 and H8": "1 C at 1.08 to 1.09 Å", "H5": "1 N at 1.02 Å, facing 1 N at 2.08 Å (N–H···N 112°)", "I1": "1 Hg at 2.65 Å", "I2": "3 Hg (1 at 2.69 and 2 at 3.37 Å)", "Br": "1 C at 1.90 Å"}, "shortest_distances_of_other_pairs_Å": {"Hg–C": 3.32}, "lowest_mixture_of_other_formulas": [{"formula": "C", "share_of_atoms": 0.37}, {"formula": "NH4Br", "space_group": "P-43m", "share_of_atoms": 0.222, "formation_energy_eV_per_atom": -0.6, "structure_is_from": "the Materials Project"}, {"formula": "NH4I", "space_group": "P4/nmm", "share_of_atoms": 0.167, "formation_energy_eV_per_atom": -0.499, "structure_is_from": "the Materials Project"}, {"formula": "C3H3O3N3", "space_group": "C2/c", "share_of_atoms": 0.148, "formation_energy_eV_per_atom": -0.711, "structure_is_from": "the Materials Project"}, {"formula": "HgI", "space_group": "I4/mmm", "share_of_atoms": 0.056, "formation_energy_eV_per_atom": -0.295, "structure_is_from": "the Materials Project"}, {"formula": "HgI2", "space_group": "Cmc2_1", "share_of_atoms": 0.028, "formation_energy_eV_per_atom": -0.332, "structure_is_from": "the Materials Project"}, {"formula": "N2", "space_group": "P4_2/mnm", "share_of_atoms": 0.009, "formation_energy_eV_per_atom": -0.047, "structure_is_from": "the Materials Project"}], "energy_above_that_mixture_meV_per_atom": 264}, "measured": ["Measured at 298 K: a = 13.609 Å, b = 6.907 Å, c = 17.596 Å and β = 102.49° (Inorganic Chemistry, 2013; COD 4334109). The relaxed volume is 4.9% smaller. In the measured cell, the relaxed fractional coordinates put every atom but H within 0.11 Å of its measured place, and every H within 0.25 Å. A measured place of H is often rough, above all where it was found with X-rays, which hardly see H and put it too near the atom that it is bonded to. One C atom's nearest N in the measured crystal lies at 1.31 Å, and in the relaxed one those two lie 1.34 Å apart. One Hg atom's 2 nearest I in the measured crystal lie at a mean of 2.62 Å, and in the relaxed one the same atoms lie at a mean of 2.67 Å. Either the calculation or the measurement may be at fault, since published coordinates are often much less sure than the cell."], "notes_on_the_results": {"notes": ["DFT reaches this structure both by itself and after a learned potential has taken the relaxation's first steps. No distortion of lower symmetry was looked for, except any that an order of spins or orbitals brings, so the crystal may be unstable against one.", "Through its 1 N and 4 I, Hg shares edges with 2 Hg, and corners with 2 Hg (Hg–I–Hg 161°). That count leaves out C, O and Br.", "The strongest bonds, judged by their lengths, form separate HgC₁₁ON₃H₈I₂Br groups, and the shortest contact between those is H–H at 2.51 Å. Between atoms other than H it is N–Br at 3.18 Å.", "The formation energy is relative to solid Hg, graphite, O₂ molecules, N₂ molecules, H₂ molecules, solid I₂ and solid Br₂.", "No moments survive from a start with parallel spins.", "The band gap is indirect, from the zone-boundary point k = (1, 0, 0) to Γ. The least direct gap lies at Γ. Here k is in the reciprocal axes of the conventional cell."]}, "run_times": {"relaxation_and_ground_state": ["The learned potential PET-MAD, first guess at the structure, which DFT may not use (54 atoms): 46 s on 4 vCPUs (AMD EPYC).", "r²SCAN+rVV10 single point, 3 runs (54 atoms): from 4 s (9 k-points) to 26 s (15 k-points, spin-polarised) on 16 vCPUs, summing to 39 s.", "r²SCAN+rVV10 relaxation, 3 runs (54 atoms): from 11 s (9 k-points, 9 steps) to 29 s (60 k-points, 2 steps) on 16 vCPUs, summing to 57 s.", "r²SCAN+rVV10 single point with band energies, 2 runs (54 atoms, 15 k-points): 26 s (bands at 24 k-points) and 40 s (bands at 55 k-points) on 16 vCPUs (Intel Xeon).", "r²SCAN+rVV10+SOC single point with band energies (54 atoms, 9 k-points, bands at 11 k-points): 43 s on 16 vCPUs (Intel Xeon).", "Together these used 58 vCPU-minutes."]}}